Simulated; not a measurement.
{"material": "amorphous SiO₂/largely crystalline HfO₂ with an oxide layer of 75% Ta and 25% Gd", "family": "dipole layers between amorphous silica and largely crystalline hafnia", "design": {"dopant": "Gd", "codopant": "Ta", "share": 75}, "added_cations_1e14_per_cm2": {"Gd": 1.81, "Ta": 5.44}, "method": "Learned potentials made this structure. NEP89 quenched the two films, and PET-MAD relaxed them, and then, with every mass set to 25 u, melted the middle of the stack at 5000 K, held it at 3200 K for 4.5 ps, cooled it to 1400 K in 9 ps and then to 100 K, and relaxed it. r²SCAN in VASP at 420 eV (PAW, Γ point, dipole correction) then relaxed it for up to 12 steps, towards 0.12 eV/Å. Atoms tagged 0 stayed where the potentials put them, and those tagged 2 moved as one body. A threshold shift is the vacuum step of a blank, which is the same stack with a layer of HfO₂, less this stack's. The learned potential is poor for open 4f shells, so it melted Y in place of Gd, and only the DFT relaxation tells the two apart. There Gd is trivalent, with its 4f electrons held in the core, so their levels are left out of the gap. Our DFT code has no PAW file of Eu, Gd or Yb with 4f in the core, so VASP calculated these cells. The undoped ones are our DFT code's.", "check_against_measurements": "This method missed its check: for six elements, differences between mean shifts were 0.32 V off, where 0.25 was allowed and predicting no change gives 0.44. That supports a large change's direction, and not its size. The other quantities are unchecked. Measured with Gd alone, in other stacks: about −0.35 V from a cap of unknown dose, though +0.11 V without the gate's silicon overlayer (Caraveo-Frescas et al., Applied Physics Letters, 2012).", "limits": "There is no silicon channel, gate metal or fixed charge, and the layer was put at the interface by hand. The potentials have no explicit long-range electrostatics. PET-MAD's energies favour large dipoles more than r²SCAN's do, so it probably exaggerates differences between layers. The slab's free faces can set its gap. The melt's height is fixed by an assumed volume for each oxide, which the added thickness mostly repeats.", "note": "This is one small glass. Its step scatters from glass to glass by 0.6 to 1.2 V, depending on the layer, so only the mean of many is a prediction. A state's shares are of its weight inside VASP's PAW spheres, and another division would give other shares.", "zero_of_the_shifts": "The blank only adds HfO₂ to HfO₂, which should shift nothing, yet its vacuum step lies 0.26 ± 0.05 V from that of the stack with no layer, for an unknown cause. So the zero of these shifts is unsure by about that much, and those from the blank were mostly more negative than the measured ones. This layer's mean shift is negative from the blank and positive from the stack with no layer, so the calculation doesn't show which way it moves a threshold.", "threshold_shift_of_all_cells_V": {"mean": -0.2, "standard_error": 0.069, "cells": 125, "mean_from_the_stack_with_no_layer": 0.067}, "r2SCAN": {"vacuum_step_hafnia_less_silica_eV": -0.947, "slab_gap_eV": 3.883, "highest_filled_state_shares": {"O": 0.92, "Si": 0.0, "Hf": 0.06, "Gd": 0.0, "Ta": 0.02}, "lowest_empty_state_shares": {"O": 0.12, "Si": 0.01, "Hf": 0.0, "Gd": 0.01, "Ta": 0.85}, "threshold_shift_V": -1.057, "largest_force_left_eV_per_angstrom": 0.073, "dopants": {"Gd": {"effective_coordination_number": 5.1, "oxygen_bond_angstrom": 2.296, "share_of_its_oxygens_on_Si": 0.38, "share_of_its_oxygens_on_Hf": 0.46}, "Ta": {"effective_coordination_number": 5.15, "oxygen_bond_angstrom": 1.946, "share_of_its_oxygens_on_Si": 0.59, "share_of_its_oxygens_on_Hf": 0.19}}, "Si_O_Si_bridges": 39, "oxygens_on_one_Si": 18, "O_O_bonds": 0}, "structure_from_the_learned_potentials": {"cell_angstrom": [10.5, 10.5, 30.0], "elements": "O O Si O Si Si Si O O O O Si O O O O O O O Si O Si O Si O Si Si O O Si O Si O O O O O Si O O Si O Si Si O O Si O O O O Si Si O O O Si O Si O O O O O O O O Si O Si Si O Hf O O Hf O Hf O O Hf O Hf O O O O O Hf Hf O O Hf O O O O Hf O O Hf O O O O O O O Hf Hf O O O O Hf O Hf O Hf Hf O O Hf Hf Hf O O Hf O O Hf O Hf O O O O Hf O Hf O O O O O O O Gd O O O Ta O Ta Ta O O O O O O Ta O Ta Gd Ta O O O O", "tags": "01110001101101101001010101101101101111000100010111111011000110001001110122111111122221211221121121211211112212212122222112221121222221112211212111111111111111111111111111", "positions_angstrom": [[1.367, 3.552, 9.098], [3.572, 4.2, 10.719], [6.758, 4.996, 9.66], [3.308, 6.374, 11.939], [2.68, 0.043, 7.303], [1.785, 3.06, 7.601], [7.221, 2.867, 5.986], [4.25, 1.692, 15.334], [9.17, 9.184, 11.063], [1.906, 1.447, 7.534], [7.397, 3.861, 10.664], [7.895, 0.016, 15.638], [5.672, 4.278, 8.69], [0.748, 9.504, 14.868], [5.685, 7.303, 13.919], [3.459, 10.0, 8.649], [1.733, 3.474, 15.943], [0.466, 3.497, 6.676], [2.461, 7.602, 8.628], [0.578, 2.562, 15.227], [6.526, 1.433, 5.585], [2.225, 8.79, 14.757], [8.234, 2.994, 7.339], [7.76, 9.876, 10.65], [9.153, 5.465, 6.609], [4.457, 5.29, 11.587], [0.097, 4.682, 12.543], [6.089, 9.77, 6.819], [7.858, 0.963, 11.081], [4.016, 0.42, 14.416], [8.081, 5.749, 8.927], [0.28, 9.263, 10.987], [5.03, 4.836, 13.046], [5.876, 3.805, 6.199], [1.067, 9.574, 17.475], [1.093, 7.933, 11.485], [5.733, 5.816, 10.67], [2.0, 3.756, 10.591], [10.291, 7.312, 7.922], [7.688, 7.738, 7.397], [4.943, 3.433, 7.51], [0.826, 0.049, 11.816], [8.811, 6.591, 7.729], [9.366, 3.856, 6.456], [3.839, 0.305, 6.155], [3.65, 8.58, 10.779], [5.399, 0.698, 6.551], [1.884, 2.364, 11.389], [2.073, 7.369, 15.481], [6.754, 9.107, 11.684], [3.103, 0.76, 13.092], [2.682, 7.837, 11.849], [8.859, 6.309, 14.283], [5.242, 8.067, 8.609], [1.008, 4.882, 11.229], [3.248, 9.842, 15.388], [3.756, 8.474, 9.18], [8.5, 3.417, 5.067], [6.584, 8.789, 7.986], [0.897, 1.881, 13.799], [2.767, 8.533, 13.277], [1.533, 9.385, 7.006], [3.312, 3.668, 7.299], [7.314, 9.8, 9.035], [7.336, 2.84, 13.556], [0.505, 9.265, 9.399], [5.182, 1.82, 7.742], [0.334, 10.289, 16.237], [9.788, 3.267, 12.189], [1.682, 1.245, 12.528], [1.046, 8.33, 8.185], [0.548, 1.354, 16.301], [8.362, 9.61, 23.399], [4.864, 0.545, 24.926], [5.304, 10.156, 13.809], [1.144, 10.357, 19.473], [1.528, 1.527, 20.664], [4.781, 5.44, 19.752], [8.335, 9.289, 21.331], [4.963, 9.343, 21.137], [10.183, 2.653, 20.76], [10.109, 5.478, 23.117], [1.357, 4.359, 23.403], [3.112, 0.222, 23.114], [3.11, 5.469, 23.108], [10.014, 1.18, 19.243], [10.112, 0.227, 23.106], [8.127, 7.335, 17.471], [1.408, 5.364, 19.511], [6.611, 6.945, 24.499], [1.359, 0.544, 24.927], [4.832, 6.803, 21.232], [4.887, 0.07, 19.339], [1.357, 2.986, 24.877], [5.496, 6.714, 16.41], [6.693, 1.246, 19.251], [4.856, 2.987, 24.881], [8.421, 5.119, 19.344], [3.109, 2.943, 22.921], [4.934, 9.276, 17.805], [6.596, 2.672, 20.792], [8.358, 5.798, 24.933], [1.116, 4.763, 13.799], [10.186, 4.01, 19.295], [1.186, 9.303, 21.242], [1.453, 4.051, 21.176], [10.11, 8.201, 22.92], [6.61, 8.199, 22.916], [6.573, 7.946, 20.811], [10.111, 6.948, 24.505], [4.86, 5.796, 24.922], [6.492, 4.206, 19.413], [10.112, 2.951, 22.919], [10.13, 6.48, 19.192], [3.111, 6.942, 24.496], [3.11, 8.195, 22.912], [10.112, 1.694, 24.501], [6.612, 0.226, 23.109], [6.611, 1.692, 24.504], [3.215, 2.669, 20.625], [9.238, 9.959, 16.439], [8.362, 0.544, 24.927], [1.36, 9.609, 23.398], [3.111, 1.692, 24.505], [10.01, 7.8, 20.86], [4.776, 4.081, 21.28], [8.36, 8.239, 24.872], [3.089, 8.012, 20.813], [4.86, 8.237, 24.87], [8.362, 2.986, 24.875], [4.86, 4.354, 23.402], [6.611, 5.474, 23.111], [8.361, 4.361, 23.404], [3.213, 4.118, 19.081], [8.415, 4.056, 21.143], [8.222, 6.71, 20.778], [1.363, 8.238, 24.871], [4.862, 9.608, 23.398], [4.853, 1.558, 21.003], [8.353, 0.114, 19.749], [1.363, 5.797, 24.928], [8.374, 1.561, 21.156], [6.606, 2.947, 22.924], [9.93, 9.111, 19.33], [9.411, 5.73, 12.85], [3.697, 1.612, 18.679], [3.008, 9.587, 19.545], [3.816, 3.008, 16.85], [6.824, 9.316, 15.943], [3.568, 5.174, 15.434], [8.215, 4.221, 17.391], [6.717, 8.908, 13.581], [1.252, 5.683, 17.372], [5.41, 5.582, 14.828], [1.639, 5.501, 15.541], [5.846, 3.932, 15.899], [7.623, 1.542, 16.149], [10.094, 6.311, 15.366], [9.636, 3.292, 15.18], [7.989, 10.394, 14.035], [3.126, 6.625, 19.308], [6.327, 8.039, 17.449], [6.111, 6.808, 19.054], [7.781, 3.452, 15.807], [10.186, 7.59, 17.3], [8.051, 2.656, 11.932], [6.945, 9.188, 19.203], [8.27, 7.763, 13.992], [1.323, 6.796, 21.011], [7.599, 5.328, 14.785]]}, "structure_after_r2SCAN": {"cell_angstrom": [10.5, 10.5, 30.0], "elements": "O O Si O Si Si Si O O O O Si O O O O O O O Si O Si O Si O Si Si O O Si O Si O O O O O Si O O Si O Si Si O O Si O O O O Si Si O O O Si O Si O O O O O O O O Si O Si Si O Hf O O Hf O Hf O O Hf O Hf O O O O O Hf Hf O O Hf O O O O Hf O O Hf O O O O O O O Hf Hf O O O O Hf O Hf O Hf Hf O O Hf Hf Hf O O Hf O O Hf O Hf O O O O Hf O Hf O O O O O O O Gd O O O Ta O Ta Ta O O O O O O Ta O Ta Gd Ta O O O O", "tags": "01110001101101101001010101101101101111000100010111111011000110001001110122111111122221211221121121211211112212212122222112221121222221112211212111111111111111111111111111", "positions_angstrom": [[1.367, 3.552, 9.098], [3.566, 4.146, 10.614], [6.761, 4.997, 9.652], [3.274, 6.305, 11.819], [2.68, 0.043, 7.303], [1.785, 3.06, 7.601], [7.221, 2.867, 5.986], [4.227, 1.544, 15.223], [9.131, 9.113, 11.028], [1.906, 1.447, 7.534], [7.374, 3.843, 10.636], [7.75, -0.117, 15.517], [5.672, 4.278, 8.69], [0.639, 9.381, 14.783], [5.604, 7.15, 13.761], [3.459, 10.0, 8.649], [1.653, 3.336, 15.856], [0.466, 3.497, 6.676], [2.461, 7.602, 8.628], [0.475, 2.44, 15.169], [6.526, 1.433, 5.585], [2.115, 8.657, 14.749], [8.234, 2.994, 7.339], [7.727, 9.818, 10.639], [9.153, 5.465, 6.609], [4.434, 5.236, 11.49], [0.018, 4.575, 12.458], [6.089, 9.77, 6.819], [7.812, 0.895, 11.065], [3.928, 0.266, 14.335], [8.081, 5.749, 8.927], [0.236, 9.208, 10.974], [4.972, 4.684, 12.916], [5.876, 3.805, 6.199], [0.903, 9.425, 17.379], [1.051, 7.876, 11.451], [5.721, 5.825, 10.631], [1.993, 3.719, 10.581], [10.291, 7.312, 7.922], [7.688, 7.738, 7.397], [4.943, 3.433, 7.51], [0.756, 0.012, 11.767], [8.811, 6.591, 7.729], [9.366, 3.856, 6.456], [3.839, 0.305, 6.155], [3.609, 8.57, 10.781], [5.399, 0.698, 6.551], [1.885, 2.33, 11.382], [1.928, 7.267, 15.536], [6.681, 9.004, 11.576], [3.02, 0.63, 13.025], [2.641, 7.767, 11.814], [8.749, 6.187, 14.168], [5.242, 8.067, 8.609], [0.978, 4.837, 11.194], [3.133, 9.739, 15.338], [3.756, 8.474, 9.18], [8.5, 3.417, 5.067], [6.584, 8.789, 7.986], [0.816, 1.779, 13.744], [2.695, 8.339, 13.295], [1.533, 9.385, 7.006], [3.312, 3.668, 7.299], [7.314, 9.8, 9.035], [7.285, 2.766, 13.519], [0.505, 9.265, 9.399], [5.182, 1.82, 7.742], [0.183, 10.157, 16.144], [9.76, 3.145, 12.095], [1.624, 1.184, 12.48], [1.046, 8.33, 8.185], [0.429, 1.219, 16.225], [8.133, 9.258, 23.24], [4.635, 0.193, 24.767], [5.177, 9.984, 13.688], [0.946, 10.086, 19.377], [1.313, 1.237, 20.538], [4.574, 5.167, 19.624], [8.118, 8.969, 21.18], [4.736, 9.023, 20.991], [9.965, 2.341, 20.628], [9.88, 5.126, 22.959], [1.128, 4.006, 23.244], [2.883, -0.13, 22.956], [2.881, 5.117, 22.949], [9.796, 0.883, 19.137], [9.883, -0.125, 22.948], [7.944, 7.256, 17.249], [1.187, 5.071, 19.388], [6.382, 6.593, 24.341], [1.13, 0.192, 24.768], [4.627, 6.494, 21.099], [4.638, -0.189, 19.235], [1.128, 2.634, 24.718], [5.314, 6.582, 16.249], [6.469, 0.952, 19.13], [4.627, 2.635, 24.722], [8.229, 4.809, 19.249], [2.88, 2.591, 22.762], [4.77, 9.171, 17.62], [6.366, 2.369, 20.649], [8.13, 5.445, 24.774], [1.015, 4.618, 13.725], [9.982, 3.712, 19.186], [0.971, 8.983, 21.104], [1.228, 3.742, 21.045], [9.881, 7.848, 22.761], [6.381, 7.846, 22.758], [6.346, 7.644, 20.663], [9.882, 6.596, 24.346], [4.632, 5.444, 24.763], [6.279, 3.926, 19.282], [9.883, 2.599, 22.76], [9.888, 6.18, 19.055], [2.882, 6.59, 24.337], [2.882, 7.843, 22.753], [9.883, 1.342, 24.342], [6.383, -0.126, 22.95], [6.383, 1.34, 24.346], [2.994, 2.386, 20.503], [9.089, 9.843, 16.325], [8.133, 0.192, 24.768], [1.132, 9.257, 23.24], [2.882, 1.34, 24.346], [9.779, 7.499, 20.709], [4.562, 3.77, 21.129], [8.131, 7.887, 24.714], [2.871, 7.708, 20.672], [4.631, 7.885, 24.711], [8.134, 2.634, 24.716], [4.631, 4.002, 23.243], [6.383, 5.121, 22.952], [8.132, 4.009, 23.246], [2.99, 3.858, 18.986], [8.192, 3.729, 21.01], [7.983, 6.408, 20.617], [1.134, 7.886, 24.712], [4.633, 9.256, 23.24], [4.626, 1.259, 20.878], [8.134, -0.172, 19.624], [1.134, 5.444, 24.77], [8.143, 1.257, 21.017], [6.377, 2.595, 22.765], [9.741, 8.828, 19.198], [9.304, 5.595, 12.737], [3.464, 1.359, 18.588], [2.796, 9.288, 19.415], [3.712, 2.818, 16.77], [6.671, 9.189, 15.799], [3.437, 5.073, 15.239], [8.051, 4.074, 17.282], [6.617, 8.766, 13.479], [1.084, 5.448, 17.282], [5.301, 5.439, 14.704], [1.521, 5.375, 15.452], [5.719, 3.8, 15.779], [7.478, 1.41, 16.032], [9.998, 6.186, 15.229], [9.543, 3.182, 15.118], [7.88, 10.285, 13.914], [2.918, 6.341, 19.191], [6.146, 7.882, 17.324], [5.859, 6.567, 18.88], [7.655, 3.31, 15.669], [10.042, 7.411, 17.203], [7.993, 2.59, 11.882], [6.737, 8.905, 19.091], [8.192, 7.651, 13.869], [1.091, 6.499, 20.848], [7.496, 5.213, 14.683]]}, "run_times": ["melt and quench of 2 cells with the learned potential PET-MAD, 64 runs (170 atoms): 2,797 to 6,468 s each on 4 vCPUs (AMD EPYC, Intel Xeon).", "r²SCAN relaxation in VASP, 127 runs (170 atoms): 1,144 to 11,300 s each on 16 vCPUs (AMD EPYC, Intel Xeon).", "HSE06 single point in VASP, 4 runs (170 atoms): 1,618 to 2,633 s each on 16 vCPUs (AMD EPYC)."]}